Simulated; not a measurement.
{"formula": "AgTaF6", "space_group": "P-31c", "property": "effective masses", "method": {"name": "r²SCAN without spin–orbit coupling or phonons, as the bare bands' conductivity masses, averaged over each edge's carriers at 300 K", "program": "The DFT code and BoltzTraP2 26.3.1"}, "notes": ["A carrier's mass is the harmonic mean over directions.", "The distance to the next band is the least at one k-point, among the states within 0.1 eV of the edge.", "Spin–orbit coupling on its heavy atoms can change the masses markedly.", "Coordinates of k are in the reciprocal axes of the conventional cell.", "The remaining notes are on the crystal's structure and ground state.", "r²SCAN puts Cu's and Ag's filled d levels too high, so such a compound's gap is typically 1 to 2 eV too narrow, and can close.", "With spin–orbit coupling a gap in r²SCAN is usually too narrow, so it needn't be nearer the real one than the gap without."], "caution": "Some of these results are doubtful; see the notes after them.", "structure": {"cell": {"a": 5.284, "c": 10.812}, "sites": [["Ag", "2c", "1/3", "2/3", 0.25], ["Ta", "2b", 0, 0, 0], ["F", "12i", 0.0047, 0.2957, 0.103]], "relaxed_in": "r²SCAN", "starting_structure": "a calculated one from the Alexandria database"}, "values": {"electron_mass_mₑ": 4.5, "electron_masses_by_direction_mₑ": {"in the ab plane": 4.9, "along c": 3.8}, "electron_density_of_states_mass_mₑ": 7.3, "effective_density_of_conduction_states_at_300_K_per_cm3": 4.9e+20, "conduction_bottom_at": "M", "distance_to_the_next_conduction_band_eV": 0.0, "hole_mass_mₑ": 9.8, "hole_masses_by_direction_mₑ": {"in the ab plane": 13, "along c": 6.5}, "hole_density_of_states_mass_mₑ": 18, "effective_density_of_valence_states_at_300_K_per_cm3": 1.9e+21, "valence_top_at": "near k = (0.65, −0.31, 0.3)", "distance_to_the_next_valence_band_eV": 0.0}, "ground_state": {"method": "r²SCAN", "program": "dft", "energy_above_hull_meV_per_atom": 6, "magnetic_order": "none"}, "notes_on_the_results": {"notes": ["With spin–orbit coupling the valence top is at Γ, so the holes' masses may differ from these.", "The remaining notes are on the crystal's structure and ground state.", "The crystal lies 6 meV per atom above another structure of this formula, a measured one (COD 1509333) in space group P4_2/mcm."], "on_the_method": {"known_error": "We have no test on bands as narrow as its electrons' and holes', whose masses depend strongly on the functional, and whose real carriers often hop as small polarons."}}, "run_times": {"this_property": ["r²SCAN single point with band energies, 2 runs (16 atoms, 48 k-points): 9 s (bands at 1 k-point) and 14 s (bands at 35 k-points) on 4 vCPUs (AMD EPYC).", "r²SCAN single point with band energies, 4 runs (16 atoms, 48 k-points): from 10 s (bands at 101 k-points) to 20 s (bands at 320 k-points) on 16 vCPUs (AMD EPYC), summing to 60 s.", "BoltzTraP2, band interpolation and Boltzmann transport (16 atoms, 11 bands, 307 irreducible k-points): 9 s on 4 vCPUs (AMD EPYC).", "Together these used 18 vCPU-minutes."]}}